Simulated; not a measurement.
{"formula": "MgNi6Al3", "space_group": "P2_1/m", "property": "Bader charges", "method": {"name": "r²SCAN, with Bader's analysis of the density", "program": "our DFT code", "known_error": "In our tests on over 100 crystals, our DFT code's and VASP's mean charges of an element differed by 0.01 e in the median, and by about 0.3 e at most, in perchlorates, where our DFT code's match a calculation with all the electrons."}, "notes": ["Sites are numbered by element in the order of the structure's list, and are given only where an element's atoms differ by 0.05 e or more.", "A Bader charge is not an oxidation state: in a salt it's usually smaller, and in an alloy it also counts how the atoms share the space.", "Our own script averages the atoms' charges, and gives any maximum of the density on a bond between two like atoms of a non-metal or metalloid to those atoms.", "Electrons between the atoms, as in an electride, count as an atom's unless the density has a maximum there."], "values": {"mean_charges_e": {"Mg": 1.58, "Ni": -1.23, "Al": 1.94}, "charges_of_unlike_sites_e": {"Ni1": -1.45, "Ni2": -1.43, "Ni3": -1.43, "Ni4": -1.51, "Ni5": -0.5, "Ni6": -1.06}, "mean_basin_volumes_Å3": {"Mg": 5.2, "Ni": 16.1, "Al": 5.4}}, "structure": {"cell": {"a": 7.494, "b": 3.823, "c": 8.299, "beta": 97.66}, "sites": [["Mg", "2e", 0.0568, 0.25, 0.3906], ["Ni", "2e", 0.1627, 0.25, 0.7232], ["Ni", "2e", 0.3705, 0.25, 0.3063], ["Ni", "2e", 0.542, 0.25, 0.8988], ["Ni", "2e", 0.7298, 0.25, 0.4917], ["Ni", "2e", 0.846, 0.25, 0.7961], ["Ni", "2e", 0.9412, 0.25, 0.0881], ["Al", "2e", 0.2458, 0.25, 0.0242], ["Al", "2e", 0.4474, 0.25, 0.6043], ["Al", "2e", 0.654, 0.25, 0.1925]], "relaxed_in": "r²SCAN", "starting_structure": "a calculated one from the Alexandria database"}, "ground_state": {"method": "r²SCAN", "program": "our DFT code", "energy_above_hull_meV_per_atom": 39, "magnetic_order": "none"}, "run_times": {"this_property": ["Our DFT code, r²SCAN single point with Bader charges (20 atoms, 378 k-points): 50 s on 16 vCPUs (AMD EPYC)."]}}